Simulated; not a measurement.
{"formula": "NaYNiH6", "space_group": "F-43m", "property": "Bader charges", "method": {"name": "r²SCAN, with Bader's analysis of the density", "program": "our DFT code", "known_error": "In our tests on over 100 crystals, our DFT code's and VASP's mean charges of an element differed by 0.01 e in the median, and by about 0.3 e at most, in perchlorates, where our DFT code's match a calculation with all the electrons."}, "notes": ["A Bader charge is not an oxidation state: in a salt it's usually smaller, and in an alloy it also counts how the atoms share the space.", "Our own script averages the atoms' charges, and gives any maximum of the density on a bond between two like atoms of a non-metal or metalloid to those atoms.", "Electrons between the atoms, as in an electride, count as an atom's unless the density has a maximum there."], "caution": "The crystal's structure or ground state is in some doubt; see the notes after the results.", "structure": {"cell": {"a": 6.82}, "sites": [["Na", "4a", 0, 0, 0], ["Y", "4b", 0.5, 0.5, 0.5], ["Ni", "4c", 0.25, 0.25, 0.25], ["H", "24g", 0.0112, 0.25, 0.25]], "relaxed_in": "r²SCAN", "starting_structure": "a calculated one, made by putting other elements into a structure from the Materials Project or the Crystallography Open Database and relaxing it with the learned potential PET-OMat"}, "values": {"mean_charges_e": {"Na": 0.84, "Y": 1.93, "Ni": 0.28, "H": -0.51}, "mean_basin_volumes_Å3": {"Na": 7.8, "Y": 14.6, "Ni": 11.0, "H": 7.6}}, "ground_state": {"method": "r²SCAN", "program": "our DFT code", "energy_above_hull_meV_per_atom": 51, "magnetic_order": "antiferromagnetic"}, "notes_on_the_results": {"notes": ["The remaining notes are on the crystal's structure and ground state.", "Only some starts reach its moments, and DFT often gives such a metal moments that the real one lacks, so this one's may not be real.", "In its magnetic order, a distortion strains the crystal by up to 1.2% and shifts atoms by up to 0.01 Å, which is averaged out in the structure that is given."]}, "run_times": {"this_property": ["Our DFT code, r²SCAN single point with Bader charges (18 atoms, 500 k-points, spin-polarised): 18 s on 16 vCPUs (Intel Xeon)."]}}